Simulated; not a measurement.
{"formula": "HfRhPt6", "space_group": "P4/mmm", "property": "electric field gradients and quadrupole couplings", "method": {"name": "r²SCAN", "program": "dft", "known_error": "These runs use the DFT code's usual PAW data, as the ground state did."}, "notes": ["The gradients are for atoms at rest. Vzz is the tensor's principal value of largest size. A coupling is the size of eQVzz/h, for the isotope's tabulated quadrupole moment Q (Stone, IAEA, INDC(NDS)-0833, 2021). A site's number counts its element's sites in the structure's order.", "Spin–orbit coupling is left out, which can move the gradients at and beside Hf and Pt. In our tests it moved some heavy elements' by next to nothing, and Bi's in Bi₂Se₃ by over half.", "The gradients are those of the magnetic state, whose order, uneven filling of the orbitals or slight distortion can give a site a gradient or an asymmetry that the structure's symmetry forbids. Where it makes a site's atoms differ, the largest is given. An NQR line leaves out the hyperfine field of that order, which would split it.", "The remaining notes are on the crystal's structure and ground state.", "The magnetic orders were compared without spin–orbit coupling, which is strong on Rh, and can change which is lowest.", "r²SCAN can give a metal moments that are too large, or that the real one lacks, and can choose the wrong order."], "caution": "Some of these results are doubtful; see the notes after them.", "values": {"sites": {"Hf": {"Vzz_1e21_V_per_m2": -4.13, "asymmetry": 0.0, "isotope": "177Hf", "quadrupole_coupling_size_MHz": 337, "highest_NQR_line_MHz": 72.2}, "Rh": {"Vzz_1e21_V_per_m2": 2.39, "asymmetry": 0.0}, "Pt1": {"Vzz_1e21_V_per_m2": 11.2, "asymmetry": 0.26, "Vzz_axis": "at right angles to c (towards a neighbouring Hf)"}, "Pt2": {"Vzz_1e21_V_per_m2": 2.02, "asymmetry": 0.88, "Vzz_axis": "at right angles to c"}}}, "structure": {"cell": {"a": 5.597, "c": 3.979}, "sites": [["Hf", "1a", 0, 0, 0], ["Rh", "1c", 0.5, 0.5, 0], ["Pt", "2f", 0, 0.5, 0], ["Pt", "4k", 0.2519, 0.2519, 0.5]], "relaxed_in": "r²SCAN", "starting_structure": "a calculated one from the Alexandria database"}, "ground_state": {"method": "r²SCAN", "program": "dft", "energy_above_hull_meV_per_atom": 59, "magnetic_order": "ferromagnetic"}, "notes_on_the_results": {"notes": ["By Löwdin's projections in the DFT code, Pt1's d orbitals hold 8.94 electrons, and dxy + dx²−y² − (dxz + dyz)/2 − dz² is −0.01, with z along the axis of Vzz; Pt2's d orbitals hold 8.95 electrons, and dxy + dx²−y² − (dxz + dyz)/2 − dz² is −0.01, with z along the axis of Vzz. These counts move charge from anions to cations, so they compare only between sites with like neighbours, and to about 0.03 electron. A positive imbalance makes Vzz more positive, but uneven p orbitals, which aren't counted, often outweigh it.", "The gradient at Pt1 and Pt2 is what is left of large parts that cancel.", "At Hf and Rh, a coarser mesh of k-points may change the gradient by up to a quarter, or by 0.04 × 10²¹ V/m² where it is small.", "We haven't compared a gradient at Pt1 and Pt2 with measurement, so the known error doesn't cover it.", "Where the asymmetry is near 1, Vzz's sign and axis say little."]}, "run_times": {"this_property": ["r²SCAN single point with electric field gradients (8 atoms, 3,146 k-points, spin-polarised): 65 s on 16 vCPUs (Intel Xeon).", "r²SCAN single point with electric field gradients on a coarser k-mesh as a check (8 atoms, 1,408 k-points, spin-polarised): 1.9 min on 4 vCPUs (Intel Xeon).", "r²SCAN single point (8 atoms, 700 k-points, spin-polarised): 66 s on 4 vCPUs (AMD EPYC).", "Together these used 29 vCPU-minutes."]}}